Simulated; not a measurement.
{"formula": "HoAu2", "space_group": "I4/mmm", "property": "a structure, formation energy and energy above competing phases from up to four learned potentials", "method": {"name": "a look by learned potentials, starting from the crystal as relaxed in r²SCAN", "program": "UPET 0.3.1; MACE 0.3.16; ASE 3.30", "run_in": "the learned potential PET-OMat", "as_run": ["Learned potentials relaxed the crystal again, with its symmetry kept, so the structure and all values here come from their relaxations and not from DFT's. They give no moments and no gap. This is PET-OMat's structure."], "in_general": "Up to four learned potentials, and not DFT, relax the crystal, its elements and its likeliest competing phases: PET-MAD 1.6 and PET-OMATPES, which learned r²SCAN, and PET-OMat and MACE-MPA-0, which learned PBE. The first that suits it gives the values. None has dispersion or tells magnetic orders apart. For nine in ten dense, nonmagnetic crystals, volume was within 1% of r²SCAN's, and energy above competing phases within 25 meV per atom. ASE relaxes each structure, and our own scripts compare their energies. A gas is taken as a solid, with a fixed correction to r²SCAN's gas in the potentials that learned that functional.", "caveats": ["PET-OMat learned PBE, so this tool's usual accuracy against r²SCAN doesn't hold here. In our tests its volumes were typically 2% larger than r²SCAN's, and its formation energies up to 0.3 eV per atom higher, though most of that cancelled in the energy above competing phases.", "Our PAW files hold the 4f electrons of Ho in the core, as those of a trivalent ion, so its 4f moments and levels are left out unless a method treats that shell by name."]}, "notes": ["potential | learned from | space group | volume (Å³ per atom) | formation energy (eV per atom) | height above the lowest mixture (meV per atom)", "PET-MAD is left out, since it didn't learn Ho soundly. PET-OMATPES is left out, since it learned Ho with 4f in the valence, where our DFT holds it in the core.", "PET-OMat learned PBE, so this tool's usual accuracy against r²SCAN doesn't hold here. In our tests its volumes were typically 2% larger than r²SCAN's, and its formation energies up to 0.3 eV per atom higher, though most of that cancelled in the energy above competing phases.", "Fixed settings of the potentials' relaxations of a crystal and its competing phases, unless a run says otherwise: BFGS moves the atoms and the cell together, in steps of up to 0.15 Å, until the forces are under 0.003 eV/Å or ten energies in a row lie within 0.04 meV per atom. It stops after 300 steps, or fewer in a cell of over 20 atoms, and has then settled only if its energy moved by under 2 meV per atom in the last fifth of those steps."], "structure": {"cell": {"a": 3.701, "c": 8.955}, "sites": [["Ho", "2a", 0, 0, 0], ["Au", "4e", 0, 0, 0.3352]], "relaxed_in": "r²SCAN", "starting_structure": "a measured one from the Crystallography Open Database"}, "values": {"volume_in_a_learned_potential_at_its_own_relaxed_structure_in_Å³_per_atom": 20.91, "formation_energy_in_a_learned_potential_at_its_own_relaxed_structures_in_eV_per_atom": -0.895, "energy_above_competing_phases_in_a_learned_potential_at_its_own_relaxed_structures_in_meV_per_atom": -74}, "notes_on_the_results": {"notes": ["Learned potentials relaxed the crystal again, with its symmetry kept, so the structure and all values here come from their relaxations and not from DFT's. They give no moments and no gap. This is PET-OMat's structure.", "Relaxed HoAu₂: space group I4/mmm, 3 atoms in the primitive cell, 20.91 Å³ per atom, 14.80 g/cm³", "{\"group\": \"I4/mmm\", \"cell\": {\"a\": 3.731, \"c\": 9.011}, \"sites\": [[\"Ho\", \"2a\", 0, 0, 0], [\"Au\", \"4e\", 0, 0, 0.3353]]}", "Neighbours: Ho has 10 Au (2 at 3.02 and 8 at 3.03 Å) and 4 Ho at 3.73 Å. Au has 5 Au (1 at 2.97 and 4 at 3.05 Å) and 5 Ho (1 at 3.02 and 4 at 3.03 Å).", "PET-OMat | PBE | I4/mmm | 20.91 | −0.895 | −74", "MACE-MPA-0 | PBE | I4/mmm | 21.13 | −0.879 | −67", "Each potential's energies are on its own scale. It relaxed the elements too, and the listed phases that were likeliest to compete: 4 compounds of other formulas. In PET-OMat the energy above these competing phases is −74 meV per atom, which is the height above the mixture.", "In each potential, the lowest mixture is 56% Ho₂Au₃ (from Alexandria, space group I4/mmm) and 44% HoAu₃ (from the Materials Project, space group Pmmn), by atoms.", "Relaxing the crystal took 9 steps in PET-OMat and 9 steps in MACE-MPA-0."]}, "run_times": {"this_calculation": ["The learned potentials MACE-MPA-0 and PET-OMat, relaxation in each, 8 runs: from 9 s (4 atoms) to 25 s (14 atoms) on 4 vCPUs (AMD EPYC), summing to 2.5 min.", "The learned potentials MACE-MPA-0, PET-MAD, PET-OMat and PET-OMATPES, relaxation in each (1 atom): 28 s on 4 vCPUs (AMD EPYC).", "Together these used 12 vCPU-minutes."]}}